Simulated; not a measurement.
{"formula": "Hf3ZrBN3", "space_group": "Pm-3m", "property": "surface energy and work function", "of": {"face": "(2 1 0)", "terminations": ["HfN (out of Hf2BN), with HfZrN2 at 1.03 Å beneath it as cut", "HfB (out of Hf2BN), with HfZrN2 at 1.03 Å beneath it as cut"]}, "method": {"name": "r²SCAN on a slab", "program": "dft", "known_error": "In our r²SCAN tests, work functions were 0.2 eV too low on average and up to 0.7 (37 faces of 16 crystals), and five elements' mean surface energies within 21% of measurement; compounds' are untested."}, "notes": ["The surface stress is rough: in our test on one face of a metal, it went from 0.8 to 1.9 N/m with the mesh and the thickness.", "The cut shares one plane's atoms unevenly between the two sides, and a face that ends in a whole plane can have very different values.", "The slab's two sides differ, so its energy and stress are their means, and any pair of numbers is in the order of the terminations.", "The slab is bare and stoichiometric. A learned potential (PET-OMat) chose its cut and starting positions, from which r²SCAN relaxed it, with its middle held. A reconstruction may have been missed, and no other thickness was tried.", "The values leave out spin–orbit coupling."], "values": {"mean_surface_energy_J_per_m2": 2.59, "work_function_eV": [2.54, 3.78], "mean_tensile_surface_stress_averaged_over_directions_N_per_m": 1.7, "outer_atoms_move_out_from_slab_middle_A": [{"Hf": -0.12, "N": -0.06}, {"Hf": -0.14, "B": 0.12}]}, "structure": {"cell": {"a": 4.608}, "sites": [["Hf", "3c", 0, 0.5, 0.5], ["Zr", "1a", 0, 0, 0], ["B", "1b", 0.5, 0.5, 0.5], ["N", "3d", 0.5, 0, 0]], "relaxed_in": "r²SCAN", "starting_structure": "a calculated one, made by putting other elements into a structure from the Materials Project or the Crystallography Open Database and relaxing it with the learned potential PET-OMat", "slab": {"atoms": 40, "thickness_A": 10.3, "surface_cell": {"a": 4.61, "b": 10.3, "gamma": 90.0}}}, "ground_state": {"method": "r²SCAN", "program": "dft", "energy_above_hull_meV_per_atom": 8, "magnetic_order": "none"}, "notes_on_the_results": {"notes": ["The cut breaks 21.1 Hf–Hf (3.26 Å), 21.1 Hf–Zr (3.26 Å), 12.6 Hf–N (2.30 Å), 6.3 Hf–B (2.30 Å) and 6.3 Zr–N (2.30 Å) bonds per nm², for the two new faces together.", "Another cut of this face gives 2.47 J/m², as the mean of its two sides."]}, "run_times": {"this_property": ["The learned potential PET-OMat, first guess at the structure, which DFT may not use (8 atoms): 9 s on 4 vCPUs (AMD EPYC).", "The learned potential PET-OMat, screening and relaxations of candidate slabs, 3 runs (at most 112 atoms): from 33 s (1 face) to 53 s (7 faces) on 16 vCPUs (AMD EPYC), summing to 2.1 min.", "r²SCAN relaxation in a fixed cell (24 atoms, 64 k-points, cell with vacuum, 6 steps): 66 s on 4 vCPUs (Intel Xeon).", "r²SCAN single point (24 atoms, 144 k-points, cell with vacuum): 15 s on 16 vCPUs (AMD EPYC).", "r²SCAN single point (8 atoms, 2,160 k-points): 18 s on 4 vCPUs (Intel Xeon 6975P-C).", "r²SCAN relaxation in a fixed cell, 3 runs (cell with vacuum): from 32 s (32 atoms, 48 k-points, 6 steps) to 71 s (40 atoms, 32 k-points, 7 steps) on 16 vCPUs (AMD EPYC), summing to 2.8 min.", "r²SCAN single point, 3 runs (cell with vacuum): from 45 s (32 atoms, 108 k-points) to 1.7 min (40 atoms, 72 k-points) on 16 vCPUs (AMD EPYC), summing to 3.8 min.", "r²SCAN single point, 2 runs (8 atoms): 94 s (2,160 k-points) and 1.7 min (2,304 k-points) on 4 vCPUs (Intel Xeon).", "Together these used 2.7 vCPU-hours.", "These runs were for 4 cuts of its faces together."]}}